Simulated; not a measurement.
{"formula": "BaCuPuSe3", "space_group": "Cmcm", "property": "a calculation that gave no result", "of": {"calculation": "an absorption spectrum", "settings": {"gap": "HSE06", "wavelength": 589, "thickness": 500}}, "method": {"name": "an absorption spectrum, for the crystal as relaxed in r²SCAN+rVV10", "program": "dft"}, "notes": ["The remaining notes are on the crystal's structure and ground state.", "A partly filled 5f shell has several states in r²SCAN, and a calculation can end in one that is up to 0.1 eV per atom above the lowest, with another gap and another ranking of the magnetic orders.", "r²SCAN+rVV10 can choose the wrong magnetic order, or give one to a crystal that really has none."], "caution": "The crystal's structure or ground state is in some doubt; see the notes after the results.", "structure": {"cell": {"a": 4.2, "b": 13.925, "c": 10.793}, "sites": [["Ba", "4c", 0, 0.2541, 0.25], ["Cu", "4c", 0, 0.5334, 0.25], ["Pu", "4a", 0, 0, 0], ["Se", "4c", 0, 0.9312, 0.25], ["Se", "8f", 0, 0.3636, 0.5664]], "relaxed_in": "r²SCAN+rVV10", "starting_structure": "a calculated one from the Alexandria database"}, "ground_state": {"method": "r²SCAN+rVV10", "program": "dft", "energy_above_hull_meV_per_atom": 0, "magnetic_order": "antiferromagnetic"}, "notes_on_the_results": {"notes": ["The electrons settled in another state when the spectrum was calculated.", "The remaining notes are on the crystal's structure and ground state.", "The ground state's moments on plutonium are the spins alone, without the orbital moments that spin–orbit coupling brings. The real moments on plutonium, and their order, may be quite different, or they may vanish.", "The ground state's band edges weren't searched for again with spin–orbit coupling, so its gap with that may be too wide.", "In r²SCAN+rVV10, a gap as narrow as this crystal's is often half the real one, or less."]}, "run_times": {"this_calculation": ["r²SCAN+rVV10 single point with independent-particle optics (24 atoms, 72 k-points, 182 empty bands, k·p interpolation between the k-points, spin-polarised): 60 min on 32 vCPUs (Intel Xeon)."]}}